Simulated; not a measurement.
{"formula": "LaMg", "space_group": "Pm-3m", "property": "surface energy and work function", "of": {"face": "(1 0 0)", "terminations": ["La, with Mg at 1.99 Å beneath it as cut", "Mg, with La at 1.99 Å beneath it as cut"]}, "method": {"name": "r²SCAN on a slab", "program": "dft", "known_error": "In our r²SCAN tests, work functions were 0.2 eV too low on average and up to 0.7 (37 faces of 16 crystals), and five elements' mean surface energies within 21% of measurement; compounds' are untested."}, "notes": ["The surface stress is rough: in our test on one face of a metal, it went from 0.8 to 1.9 N/m with the mesh and the thickness.", "The cut breaks 25.3 La–Mg (3.45 Å) and 6.3 La–La (3.98 Å) bonds per nm², for the two new faces together.", "The slab's two sides differ, so its energy and stress are their means, and any pair of numbers is in the order of the terminations.", "The slab is bare and stoichiometric. A learned potential (PET-OMat) chose its cut and starting positions, from which r²SCAN relaxed it, with its middle held. A reconstruction may have been missed, and no other thickness was tried."], "structure": {"cell": {"a": 3.98}, "sites": [["La", "1a", 0, 0, 0], ["Mg", "1b", 0.5, 0.5, 0.5]], "relaxed_in": "r²SCAN", "starting_structure": "a measured one from the Crystallography Open Database", "slab": {"atoms": 8, "thickness_A": 15.9, "surface_cell": {"a": 3.98, "b": 3.98, "gamma": 90.0}}}, "values": {"mean_surface_energy_J_per_m2": 0.89, "work_function_eV": [2.46, 3.48], "mean_tensile_surface_stress_averaged_over_directions_N_per_m": 1.0, "outer_atoms_move_out_from_slab_middle_A": [{"La": -0.15}, {"Mg": 0.08}]}, "ground_state": {"method": "r²SCAN", "program": "dft", "energy_above_hull_meV_per_atom": 0, "magnetic_order": "none"}, "run_times": {"this_property": ["The learned potential PET-OMat, first guess at the structure, which DFT may not use (2 atoms): 8 s on 4 vCPUs (Intel Xeon).", "The learned potential PET-OMat, screening and relaxations of candidate slabs, 3 runs (at most 112 atoms): from 19 s (1 face) to 36 s (8 faces) on 16 vCPUs (Intel Xeon), summing to 76 s.", "r²SCAN relaxation in a fixed cell, 4 runs (cell with vacuum): from 12 s (8 atoms, 100 k-points, 4 steps) to 65 s (28 atoms, 28 k-points, 5 steps) on 16 vCPUs (AMD EPYC), summing to 1.9 min.", "r²SCAN single point, 2 runs (cell with vacuum): 20 s (12 atoms, 140 k-points) and 68 s (28 atoms, 60 k-points) on 16 vCPUs (AMD EPYC).", "r²SCAN single point, 6 runs: from 10 s (2 atoms, 3,332 k-points) to 63 s (14 atoms, 100 k-points, cell with vacuum) on 4 vCPUs (AMD EPYC), summing to 3.0 min.", "Together these used 87 vCPU-minutes.", "These runs were for 4 cuts of its faces together."]}}